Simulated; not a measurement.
{"material": "amorphous La₃₇Hf₃₄Al₂₉ oxide", "nominal_atomic_percent": {"Al": 10.86, "Hf": 12.73, "La": 13.86, "O": 62.55}, "how_its_cells_were_made": "The learned potential PET-MAD-S 1.6 cooled 6 melts of about 102 atoms (starting temperature 4200 to 4500 K) at 92 to 99 K/ps, with its pressure corrected to DFT's, to 45% of their starting temperature, and then to 300 K in a few ps. VASP, in r²SCAN+rVV10 without spin, then relaxed each glass's atoms and volume at 0 K. Springs kept the hot anions from pairing. So fast a quench leaves more disorder than a real glass has, and the composition may really crystallise or unmix.", "cell": "Number 2 of 6. One cell's values scatter about the glass's.", "atoms_in_the_cell": {"Al": 11, "Hf": 13, "La": 15, "O": 65}, "structure": {"method": "A learned potential's quench, last relaxed in r²SCAN+rVV10 by our DFT code.", "cubic_cell_side_angstrom": 11.3, "positions_angstrom": {"Al": [[7.86, 4.46, 2.82], [2.83, 9.92, 2.83], [5.06, 7.18, 8.0], [7.23, 3.08, 5.31], [7.34, 2.85, 9.1], [6.66, 0.39, 6.3], [9.61, 8.33, 9.5], [2.67, 5.91, 6.87], [8.19, 4.11, 11.2], [0.75, 7.73, 9.42], [1.69, 1.66, 3.13]], "Hf": [[10.79, 2.61, 1.02], [10.47, 3.82, 3.89], [8.19, 5.59, 7.88], [3.69, 8.21, 10.97], [5.09, 2.29, 11.13], [9.45, 2.64, 7.04], [9.4, 7.48, 3.85], [11.19, 5.78, 6.76], [4.41, 9.33, 5.16], [2.83, 4.37, 0.83], [1.45, 2.12, 6.29], [5.79, 6.34, 5.11], [7.7, 1.44, 1.79]], "La": [[6.56, 9.67, 2.75], [4.25, 0.25, 8.11], [1.98, 6.54, 3.8], [5.59, 6.31, 1.55], [4.63, 3.09, 3.34], [1.11, 3.78, 9.32], [9.85, 10.06, 1.11], [0.98, 9.42, 6.34], [10.0, 0.25, 4.75], [6.58, 9.97, 10.25], [4.69, 3.69, 7.35], [2.21, 0.3, 0.24], [8.19, 8.97, 6.67], [10.4, 0.28, 9.27], [10.57, 6.03, 1.05]], "O": [[10.85, 2.54, 5.48], [4.96, 4.0, 0.96], [7.58, 7.55, 4.87], [2.22, 8.58, 9.68], [0.18, 5.25, 4.84], [8.0, 1.48, 5.81], [2.55, 2.43, 1.77], [3.26, 3.11, 10.53], [11.24, 1.88, 3.01], [2.84, 2.02, 7.73], [4.46, 0.31, 10.51], [0.01, 2.04, 7.89], [5.76, 4.08, 5.39], [8.28, 7.42, 8.83], [6.47, 5.4, 3.43], [0.61, 1.95, 10.81], [6.32, 6.02, 7.3], [8.93, 9.79, 10.15], [1.48, 7.07, 6.24], [0.74, 6.19, 8.59], [9.45, 6.69, 6.56], [10.94, 8.76, 8.37], [3.29, 10.01, 6.66], [11.24, 7.41, 2.83], [9.53, 1.08, 0.7], [8.8, 3.9, 5.24], [9.28, 5.5, 3.27], [1.0, 0.29, 5.68], [8.38, 0.08, 3.11], [7.68, 4.61, 9.61], [9.64, 10.91, 6.96], [6.61, 10.82, 7.87], [10.07, 9.08, 4.93], [2.47, 2.4, 4.53], [1.72, 4.37, 6.93], [7.72, 5.2, 1.14], [3.77, 6.0, 8.21], [1.76, 11.28, 2.62], [5.64, 2.43, 9.13], [5.33, 1.52, 6.34], [7.46, 3.54, 7.36], [0.3, 4.26, 2.21], [5.06, 8.29, 9.34], [8.59, 8.29, 2.26], [10.01, 4.44, 7.82], [7.35, 10.86, 0.87], [5.24, 8.02, 6.46], [8.73, 1.84, 8.8], [0.29, 10.55, 11.04], [7.27, 2.58, 11.12], [4.4, 10.46, 3.43], [10.73, 7.66, 10.67], [7.02, 2.83, 3.48], [4.99, 7.72, 3.8], [6.39, 10.27, 5.25], [2.88, 9.3, 1.18], [3.78, 5.79, 5.52], [5.62, 1.5, 1.65], [3.6, 6.38, 0.25], [1.24, 5.09, 11.22], [3.38, 5.09, 2.68], [9.05, 3.14, 2.24], [9.93, 3.99, 11.11], [2.46, 8.9, 4.25], [5.55, 8.55, 0.67]]}}, "density": {"method": "The volume that VASP's r²SCAN+rVV10 gave after the learned potential's quench.", "known_error": "It was 4% from the measured density (root mean square) in 45 oxide glasses and dense films.", "g_per_cm3": 6.61}, "thermal_conductivity": {"method": "Calculated by the harmonic theory of Allen and Feldman, in r²SCAN+rVV10 without spin, by our plane-wave PAW DFT code. That relaxed the cell's atoms again at its volume, to 0.003 eV/Å, and found its force constants by perturbation theory, at 500 eV and Γ. They were interpolated to 4×4×4 wavevectors, with the long-ranged forces of the Born charges. A mode's diffusivity sums its couplings to the others by the heat flux, and we gave that sum's delta function a Gaussian's standard deviation of 1 meV, which is four spacings of the lower half of the modes. The modes have Bose–Einstein statistics, and the structure is frozen at every temperature. Anharmonicity, the long free paths of sound waves, any electrons' heat and a film's interfaces are left out.", "known_error": "It usually reads low, and it failed its check on films. For about 55 bulk oxide glasses at room temperature, it gave a median 0.8 of the measured value, and 0.65 to 1.1 for eight in ten. About a quarter of those were measured as diffusivities, which we multiplied by our own heat capacities. For 19 oxide and nitride films the median was 0.8 too, but that range was 0.5 to 1.6, and it predicted the changes between one laboratory's films no better than assuming none. In–Zn and In–Ga–Zn oxides read 0.45 to 0.75, and no oxide of Hf or Zr could be checked. Other temperatures are nearly unchecked, and the cold values can be much lower still, as Si₃N₄'s was at 100 K.", "at_300_k_w_per_m_k": 0.752, "along_x_y_and_z_at_300_k_w_per_m_k": [0.761, 0.721, 0.773], "by_temperature_w_per_m_k": {"100 K": 0.382, "150 K": 0.523, "200 K": 0.626, "250 K": 0.7, "300 K": 0.752, "400 K": 0.816, "500 K": 0.852, "600 K": 0.873}}, "dielectric_response": {"method": "Perturbation theory in r²SCAN+rVV10 by our DFT code, on a shifted 2×2×2 mesh, with the ions' part from the harmonic modes at Γ. One soft mode can dominate that part in a cell.", "known_error": "These weren't themselves checked against measurements. In 356 oxide cells both constants were a median 2% above those of a method in VASP, whose static constant erred by about 25% against measured oxides. That one was 1.6 to 1.8 times too high for five of nine films with much La or Zr, and only 0.4 to 0.6 of the four highest measured constants, those of Nb₂O₅, SrTa₂O₆, LaLuO₃ and a bismuth borate.", "electronic_dielectric_constant": 3.89, "static_dielectric_constant": 20.5, "mean_born_charges_e": {"Al": 2.79, "Hf": 4.7, "La": 4.13, "O": -2.36}}, "run_times": ["r²SCAN+rVV10 relaxation, perturbation theory with a field and Allen–Feldman sums in our DFT code (104 atoms): 704 s on 16 vCPUs (AMD EPYC)."]}